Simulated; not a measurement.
{"formula": "SrMg9Al3", "space_group": "C2/m", "property": "Bader charges", "method": {"name": "r²SCAN, with Bader's analysis of the density", "program": "our DFT code", "known_error": "In our tests on over 100 crystals, our DFT code's and VASP's mean charges of an element differed by 0.01 e in the median, and by about 0.3 e at most, in perchlorates, where our DFT code's match a calculation with all the electrons."}, "notes": ["Sites are numbered by element in the order of the structure's list, and are given only where an element's atoms differ by 0.05 e or more.", "A Bader charge is not an oxidation state: in a salt it's usually smaller, and in an alloy it also counts how the atoms share the space.", "Our own script averages the atoms' charges, and gives any maximum of the density on a bond between two like atoms of a non-metal or metalloid to those atoms.", "Electrons between the atoms, as in an electride, count as an atom's unless the density has a maximum there."], "values": {"mean_charges_e": {"Sr": 1.24, "Mg": 1.02, "Al": -3.25}, "charges_of_unlike_sites_e": {"Mg1": 0.87, "Mg2": 1.01, "Mg3": 1.06, "Al1": -4.69, "Al2": -2.54}, "mean_basin_volumes_Å3": {"Sr": 22.0, "Mg": 12.3, "Al": 51.2}, "electrons_outside_the_atoms_per_formula_unit": 0.65}, "structure": {"cell": {"a": 5.739, "b": 14.306, "c": 7.709, "beta": 111.85}, "sites": [["Sr", "2a", 0, 0, 0], ["Mg", "2c", 0, 0, 0.5], ["Mg", "8j", 0.1044, 0.3893, 0.2154], ["Mg", "8j", 0.1767, 0.1784, 0.3496], ["Al", "2d", 0, 0.5, 0.5], ["Al", "4e", 0.25, 0.25, 0]], "relaxed_in": "r²SCAN", "starting_structure": "a calculated one from the Alexandria database"}, "ground_state": {"method": "r²SCAN", "program": "our DFT code", "energy_above_hull_meV_per_atom": 20, "magnetic_order": "none"}, "notes_on_the_results": {"notes": ["The density has maxima away from the nuclei, whose 0.65 electrons per formula unit belong to no atom.", "The basins leave out 2% of the cell, where the density is under 0.001 electrons per bohr³ or belongs to no atom."]}, "run_times": {"this_property": ["Our DFT code, r²SCAN single point with Bader charges (13 atoms, 375 k-points): 28 s on 16 vCPUs (Intel Xeon)."]}}